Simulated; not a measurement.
{"formula": "MoNi12Sn3", "space_group": "P4/mmm", "property": "orbital make-up of the electronic states", "method": {"name": "r²SCAN, with Löwdin's projections of the states", "program": "our DFT code", "known_error": "In our tests on 61 crystals, our DFT code and VASP agreed within 0.05 eV on a centre and 1 point on a share nine times in ten, but another choice of orbitals often changes a share by 10 to 60% of itself, and typically moves a centre by 0.1 eV, or by 0.3 for an early metal's d and 0.7 for a metal's p."}, "notes": ["Our DFT code projects the states on free atoms' orbitals, made orthogonal by Löwdin's method, and our own script averages over energy, so counts and shares are approximate.", "A shell's centre is the mean energy of the middle 80% of its filled states, over all its element's atoms, and its marks are the means around their 10% and 90% points. Its count includes its share of the bonds, so a formally empty shell has one too.", "Energies are from the Fermi level, and states are counted down to −12 eV, or −17 for Mo 4d, Sn 5s and Sn 5p. A shell may have gaps between its marks, so its centre is a mean and needn't be a level. Weight in a distant band can pull a mark far out, and the centre too.", "Densities of states are of both spins, and are converged to about 5%, except beside narrow peaks and in dips. Those at the Fermi level are averaged over about 0.1 eV, so beside a steep edge they take in its tail.", "The rest of the states lies in shells that aren't named, such as most elements' outer s, or in no orbital, as between the atoms. Most metals' empty p shells aren't projected on, so their neighbours' counts and shares take in part of that weight.", "These states are calculated without spin–orbit coupling, which would split Sn 5p."], "caution": "The crystal's structure or ground state is in some doubt; see the notes after the results.", "structure": {"cell": {"a": 3.669, "c": 14.628}, "sites": [["Mo", "1a", 0, 0, 0], ["Ni", "1c", 0.5, 0.5, 0], ["Ni", "1d", 0.5, 0.5, 0.5], ["Ni", "2h", 0.5, 0.5, 0.2445], ["Ni", "4i", 0, 0.5, 0.1169], ["Ni", "4i", 0, 0.5, 0.373], ["Sn", "1b", 0, 0, 0.5], ["Sn", "2g", 0, 0, 0.2484]], "relaxed_in": "r²SCAN", "starting_structure": "a calculated one from the Alexandria database"}, "values": {"filled_shells": {"Mo 4d": {"electrons_per_atom": 5.3, "centre_eV": -3.81, "lower_mark_eV": -5.6, "upper_mark_eV": -1.2}, "Ni 3d": {"electrons_per_atom": 8.9, "centre_eV": -2.15, "lower_mark_eV": -4.0, "upper_mark_eV": -0.9}, "Sn 5s": {"electrons_per_atom": 1.4, "centre_eV": -8.85, "lower_mark_eV": -10.9, "upper_mark_eV": -3.5}, "Sn 5p": {"electrons_per_atom": 3.0, "centre_eV": -4.76, "lower_mark_eV": -7.5, "upper_mark_eV": -2.1}}, "states_at_the_fermi_level_per_eV_per_atom": 0.58, "mean_states_per_eV_per_atom_in_ranges_from_the_fermi_level": {"−1.5 to 0 eV": 1.56, "−0.3 to 0 eV": 0.39, "0 to 0.3 eV": 0.95, "0 to 1.5 eV": 0.61}, "shares_at_the_fermi_level_percent": {"Ni 3d": 66, "Mo 4d": 19, "Sn 5p": 9, "the rest": 4}, "states_at_the_fermi_level_per_eV_per_atom_of_its_element": {"Mo 4d": 1.82, "Ni 3d": 0.52, "Sn 5s": 0.014, "Sn 5p": 0.29}}, "ground_state": {"method": "r²SCAN", "program": "our DFT code", "energy_above_hull_meV_per_atom": 25, "magnetic_order": "ferromagnetic", "kind_of_order_is_decided_in_this_method": false}, "notes_on_the_results": {"notes": ["Within 1.5 eV of the Fermi level the density of states, per eV and atom and averaged over about 0.1 eV, is highest (3.10) at −1.35 eV. It stays above half of that from −2.98 to −0.88 eV, which reaches beyond those 1.5 eV. Within 1.5 eV of the Fermi level it is lowest (0.31) at +1.25 eV.", "The remaining notes are on the crystal's structure and ground state.", "The magnetic order is undecided, since the lowest states are too close to rank with confidence. DFT often gives a metal weak moments that the real one lacks, so this one's may not be real."]}, "run_times": {"this_property": ["Our DFT code, r²SCAN single point with density of states (16 atoms, 300 k-points, 1,620-point k-mesh for the density of states, spin-polarised): 56 s on 16 vCPUs (AMD EPYC)."]}}